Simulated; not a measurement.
{"formula": "SiO2", "space_group": "Pnnm", "property": "band gap", "method": {"name": "HSE06, without phonons or spin–orbit coupling, but for the values that name the coupling", "program": "dft"}, "notes": ["HSE06's band edges were sought on its k-mesh, at points where the ground state's bands lie at or near their edges, and where its own levels pointed to a narrower gap. So a place that symmetry doesn't fix is usually taken from those bands, and is only rough.", "Coordinates of k are in the reciprocal axes of the conventional cell."], "caution": "The crystal's structure or ground state is in some doubt; see the notes after the results.", "values": {"band_gap_eV": 7.45, "gap_type": "indirect", "valence_top_at": "near k = (0.28, 0, 0)", "conduction_bottom_at": "Γ", "least_direct_gap_eV": 7.49, "least_direct_gap_at": "Γ", "band_gap_with_spin_orbit_eV": 7.45}, "measured": ["Measured on SiO2 (amorphous): band gap 9.3 eV (photoconductivity).", "Measured on SiO2 (amorphous, fused silica): band gap 9.0 eV (298 K).", "Measured on SiO2 (α-quartz, P3121): band gap 8.9 eV.", "Measured on SiO2 (P42/mnm): optical gap 8.75 eV (single crystal, 290 K, optical absorption threshold)."], "structure": {"cell": {"a": 4.968, "b": 8.809, "c": 8.595}, "sites": [["Si", "8h", 0.0595, 0.1722, 0.1833], ["O", "4e", 0, 0, 0.2363], ["O", "4g", 0.0016, 0.1908, 0], ["O", "8h", 0.1307, 0.713, 0.2796]], "relaxed_in": "r²SCAN", "starting_structure": "a calculated one from the Alexandria database"}, "ground_state": {"method": "r²SCAN", "program": "dft", "energy_above_hull_meV_per_atom": 10, "band_gap_eV": 6.34, "magnetic_order": "none"}, "notes_on_the_results": {"notes": ["Spin–orbit coupling doesn't change the gap in r²SCAN on this structure, and so is taken not to change HSE06's.", "The remaining notes are on the crystal's structure and ground state.", "The crystal lies 10 meV per atom above another structure of this formula, a measured one (COD 9005017) in space group P3_221."], "on_the_method": {"known_error": "In our tests on 19 crystals other than halides to which it gave over 6 eV, HSE06 missed the measured gap, mostly an edge of absorption, by 0.65 eV on average, and was usually too narrow."}}, "run_times": {"this_property": ["HSE06 single point with band energies (24 atoms, 16 k-points, bands at 1 k-point): 12 s on 16 vCPUs (AMD EPYC).", "r²SCAN+SOC single point with band energies (24 atoms, 24 k-points, with a search for the band edges over many further k-points): 14 s on 16 vCPUs (AMD EPYC).", "Together these used 6.9 vCPU-minutes.", "Of these, the runs added for a study of the band edges with spin–orbit coupling (methods run: r²SCAN+SOC) used 3.7 vCPU-minutes.", "A calculation may also rest on runs that weren't added for it."]}}